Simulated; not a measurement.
{"formula": "CuNiCoF6", "space_group": "C2/c", "property": "orbital make-up of the electronic states", "method": {"name": "r²SCAN+U (U = 2.4 eV on Ni and 2.3 eV on Co), with Löwdin's projections of the states", "program": "our DFT code", "known_error": "In our tests on eleven compounds of Cr to Ni, VASP's U, which acts on other orbitals than our DFT code's, gave the d states 1 to 9 points more of the valence edge, in one made the lowest empty state another band's, and moved the d states' centre up by up to 0.4 eV and the anion's p down by up to 0.6 in the five where those were compared, while another choice of orbitals often changes a share by 10 to 60% of itself."}, "notes": ["Our DFT code projects the states on free atoms' orbitals, made orthogonal by Löwdin's method, and our own script averages over energy, so counts and shares are approximate.", "A shell's centre is the mean energy of the middle 80% of its filled states, over all its element's atoms, and its marks are the means around their 10% and 90% points. Its count includes its share of the bonds, so a formally empty shell has one too.", "What a shell has below the lowest energy that is counted, as in the 2s bands of N, O and F, is left out, so its count can be short.", "Energies are from the valence-band top, and states are counted down to −12 eV. A shell may have gaps between its marks, so its centre is a mean and needn't be a level. Weight in a distant band can pull a mark far out, and the centre too.", "The U lowers the filled states of the shell that it acts on and raises the empty ones, so these figures depend on its size.", "The shares of the highest filled and the lowest empty state are means over any states that are degenerate with them. Those within 0.3 eV can differ, since a flatter band nearby can outweigh that state.", "The rest of the states lies in shells that aren't named, such as most elements' outer s, or in no orbital, as between the atoms. Most metals' empty p shells aren't projected on, so their neighbours' counts and shares take in part of that weight.", "The remaining notes are on the crystal's structure and ground state.", "r²SCAN+U can choose the wrong magnetic order, or give one to a crystal that really has none."], "caution": "The crystal's structure or ground state is in some doubt; see the notes after the results.", "values": {"filled_shells": {"Cu 3d": {"electrons_per_atom": 9.1, "centre_eV": -2.09, "lower_mark_eV": -5.1, "upper_mark_eV": -0.7}, "Ni 3d": {"electrons_per_atom": 8.1, "centre_eV": -2.96, "lower_mark_eV": -6.1, "upper_mark_eV": -1.6}, "Co 3d": {"electrons_per_atom": 7.1, "centre_eV": -2.54, "lower_mark_eV": -5.9, "upper_mark_eV": -0.5}, "F 2p": {"electrons_per_atom": 5.7, "centre_eV": -4.46, "lower_mark_eV": -6.4, "upper_mark_eV": -2.0}}, "shares_within_0.3_eV_of_the_valence_band_top_percent": {"Cu 3d": 71, "F 2p": 22, "Co 3d": 3, "Ni 3d": 2, "the rest": 2}, "shares_within_0.3_eV_of_the_conduction_band_bottom_percent": {"Cu 3d": 75, "F 2p": 20, "Co 3d": 1, "Ni 3d": 1, "the rest": 3}, "shares_of_the_highest_filled_state_percent": {"Cu 3d": 62, "F 2p": 27, "Co 3d": 7, "Ni 3d": 1, "the rest": 2}, "shares_of_the_lowest_empty_state_percent": {"Cu 3d": 78, "F 2p": 17, "Co 3d": 1, "the rest": 4}, "other_spins_edge_below_the_valence_band_top_eV": 0.32, "other_spins_edge_above_the_conduction_band_bottom_eV": 2.57, "top_and_bottom_have_opposite_spins": false}, "structure": {"cell": {"a": 5.045, "b": 9.047, "c": 8.859, "beta": 91.56}, "sites": [["Cu", "4a", 0, 0, 0], ["Ni", "4e", 0, 0.3472, 0.25], ["Co", "4e", 0, 0.6791, 0.25], ["F", "8f", 0.1678, 0.1489, 0.8754], ["F", "8f", 0.1734, 0.1866, 0.3664], ["F", "8f", 0.1772, 0.4923, 0.8718]], "relaxed_in": "r²SCAN+U (U = 2.4 eV on Ni and 2.3 eV on Co)", "starting_structure": "a calculated one from the Alexandria database"}, "ground_state": {"method": "r²SCAN+U", "program": "our DFT code", "energy_above_hull_meV_per_atom": 48, "magnetic_order": "ferrimagnetic", "kind_of_order_is_decided_in_this_method": false}, "notes_on_the_results": {"notes": ["The remaining notes are on the crystal's structure and ground state.", "The crystal's relaxation began in space group P-31c with 18 atoms in the primitive cell, and didn't keep that symmetry.", "The magnetic order is undecided, since the states that were compared may fill their orbitals differently.", "The electrons with a U may settle in several states, and this is the lowest that a search found in this cell.", "The crystal has moments on Cu, which has no U, and in our tests on such compounds the gap in r²SCAN+U was typically a third of HSE06's."]}, "run_times": {"this_property": ["Our DFT code, r²SCAN+U single point with density of states (36 atoms, 96 k-points, 462-point k-mesh for the density of states, spin-polarised): 6.6 min on 16 vCPUs (AMD EPYC)."]}}